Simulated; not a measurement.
{"property": "core-level binding energies and their shifts (XPS)", "surface": "amorphous SiO₂ with 4.1 OH per nm²", "species": "What this step leaves on the surface.", "step": "First ligand exchange, on amorphous SiO₂ with 4.1 OH per nm²: Si(nPr)Cl₃ binds at O–H and loses Cl as HCl", "equation": "O–H* + Si(nPr)Cl₃ → O–Si(nPr)Cl₂* + HCl", "notation": "A star marks what is bound to the surface. nPr is propyl.", "molecules": ["Si(nPr)Cl₃, trichloro(propyl)silane", "HCl, hydrogen chloride"], "structure_from": "r²SCAN+rVV10 in our DFT code relaxed it, after a search with a learned potential. In that functional the step's energy is -0.70 eV, where a negative one is downhill. That doesn't show that the step occurs, and the product may have lower forms.", "series": ["Core levels after a step on several surfaces: Si(nPr)Cl₃ binds at X–H and loses Cl as HCl, changing the surface", "Core levels after a step on amorphous SiO₂ with 4.1 OH per nm²: Si(nPr)L₃ binds at O–H and loses L as HL, changing the ligand L", "Core levels after a step on amorphous SiO₂ with 4.1 OH per nm²: a precursor of Si binds at O–H and loses Cl as HCl, changing the rest of the precursor", "Core levels after a step on amorphous SiO₂ with 4.1 OH per nm²: Si(nPr)Cl₃ binds at O–H and loses L as HL, changing which ligand L reacts", "Core levels after a step on amorphous SiO₂ with 4.1 OH per nm²: Si(nPr)Cl₃ loses one Cl after another, the first as it arrives from the gas, changing the number of ligands already lost"], "slab": "The slab was cut from a glass that the learned potential PET-MAD-S 1.6 quenched from the melt, and that r²SCAN+rVV10 relaxed to zero stress. Its lower part is held, and the cut bonds there are capped with H or OH. That potential chose which silanols to condense, and annealed the top, and r²SCAN+rVV10 then chose among several forms. Here its cell has 60 O, 30 Si, 18 H, 3 C and 2 Cl in all, on 1.45 nm², which makes 0.69 of the added species per nm². This is one patch of 1.5 nm² of one glass, whose sites differ from each other and from other patches'. It has strained small rings, and hollows about 5 Å deep. The clean face is metastable, as a rearranged form of a slab of 101 atoms lies about 1.6 eV lower in r²SCAN+rVV10.", "definition": "A binding energy is the energy that takes one electron out of that atom's core shell, with the other electrons relaxed and the nuclei held, as in the main line of an X-ray photoelectron spectrum (XPS). It counts from the clean face's vacuum level, with the substrate's own lines held where they are on the clean face, as spectra are aligned in practice. A measured spectrum counts from the sample's Fermi level, and so lies several eV lower, so it's the distances between the lines here, the substrate's included, that compare with one. A shift is this line less the other, so that a positive one is a higher binding energy. Its initial-state part is the change in the depth of the shell's Kohn–Sham level without a hole, and its final-state part is the rest, which is negative where the hole is better screened. Satellites, multiplets and vibrations are left out.", "method": "Plane-wave PAW DFT in VASP 6.6.1, in r²SCAN, HSE06 and PBEsol, all on that one structure, with a cutoff of 450 eV, real-space projectors, Gaussian smearing of 0.05 eV, the Γ point, and the Coulomb kernel cut off across the vacuum. The PAW files are O, Si_GW, H, C and Cl_GW. Each energy is the difference of two self-consistent total energies, with and without the hole (ΔSCF). The hole is spherical and has no spin, and the rest of the core is frozen. The runs have no spin. The electron leaves the slab. Our own classical correction turns the thin slab, with a hole in every cell, into a thick solid with one hole. It treats the hole as a charge in a layered dielectric (after Komsa and Pasquarello, Phys. Rev. Lett. 110, 095505, 2013), whose permittivity is the slab's own answer to a field in r²SCAN. With a hole the bands' fillings are held, with few or no empty bands, so VASP's warnings of too few bands and of their order are expected. The energy is minimised until a step gains under 3 meV, or for at most 16 steps (twice, if those still gain over 30), in PBEsol from the ground state's orbitals, and then in each other functional from the last one's. That aims at the state which grows out of the ground state, though where the hole pulls an empty level down, electrons can drift into it. Charges are Bader's, from critic2, and count the hole's own. They're only a rough guide to a shift, since a hole makes its atom's basin swell, and the border between two atoms of one element moves easily. So a species' gain of Bader electrons overstates what the hole draws from the slab, most of all where its atom is bonded to the surface. A bond here is a distance within about 0.4 Å of the sum of two covalent radii. For H that is 0.3 Å, so a line's fragment may be named without an H that bridges to the surface.", "scale": "The calculation gives only differences, so each functional is made to match one measured line of each element, which no shift depends on: Si 2p3/2 at 107.1 eV in SiH4 gas (our estimate from the 107.3 eV that Ozaki et al., 2016 give for Si 2p, which we take for the doublet's centre); Cl 2p3/2 at 207.39 eV in HCl gas (as given by Beach, 1985); C 1s at 290.84 eV in CH4 gas (as given by Wang and Chong, 2025); O 1s at 539.9 eV in H2O gas (as given by Ozaki et al., 2016).", "known_errors": "Our lab check was on OH, water and small molecules on oxides, half of them on TiO₂. r²SCAN missed 14 measured shifts between two lines of one element in one sample by 0.30 eV on average, or 11% of their mean size (HSE06 by 0.31 eV and PBEsol by 0.29 eV), and by 1.1 at most, and had the right sign in 14 of the 14 of 0.2 eV or more. It missed 4 distances between lines of unlike elements by 0.34 eV on average, or 0.16% (HSE06 by 0.26 eV and PBEsol by 0.53 eV), and by 0.5 at most. That met our own marks. It had no case like this one, with such a species on this sort of substrate, so these values' errors may be larger. On the molecules by which we chose the PAW files, r²SCAN's shifts differed on average from those of all-electron PySCF, whose whole core relaxes, by 0.18 eV for Si (7%; 6 molecules; 0.11 eV in the final-state part alone), 0.09 eV for Cl (3%; 7 molecules; 0.03 eV in the final-state part alone), 0.05 eV for C (1%; 10 molecules; 0.03 eV in the final-state part alone) and 0.03 eV for O (2%; 8 molecules; 0.05 eV in the final-state part alone). In tests on a few insulators and semiconductors, a line moved by 0.03 eV on average and 0.16 at most with the holes twice as far apart, at the same coverage (21 holes, in PBEsol); by 0.03 eV on average and 0.10 at most with a thicker slab (9 holes, in PBEsol); by 0.01 eV on average and 0.08 at most with a finer k-mesh (15 holes, in PBEsol); by 0.03 eV on average and 0.13 at most with a cutoff of 600 eV and exact projectors (9 holes, in r²SCAN). Between our thin slabs of one compound, the distance of the substrate's own lines from each other varies by up to about 0.4 eV (0.7 in SrTiO₃). No shift of a surface species from a free molecule was checked against measurements, and such a one also has the error of the face's vacuum level. The lines are for this coverage, and include the field of the species in the other cells. In three PBEsol tests outside metals, a quarter of the coverage moved a line by 0.14 to 0.37 eV, or 14 to 27% of the species' change to the vacuum level. A line also depends on its structure: bonds 0.02 Å shorter moved one molecule's Hf 4f by 0.22 eV.", "substrate": {"about": "Its own lines are of a hole on one atom near the clean slab's middle, which is only 5 Å under its outermost atoms, moved by their initial-state shifts to the mean of that element's atoms there.", "binding_energy_eV": {"Si 2p3/2": {"r²SCAN": 108.86, "HSE06": 108.91, "PBEsol": 108.59}, "O 1s": {"r²SCAN": 538.2, "HSE06": 538.17, "PBEsol": 538.16}}, "standard_deviation_of_those_atoms'_levels_in_r²SCAN_eV": {"Si": 0.18, "O": 0.16}, "electronic_permittivity_in_the_slab's_middle_in_r²SCAN": 2.3, "change_of_the_vacuum_level_from_the_clean_face's_in_r²SCAN_eV": 0.06}, "lines": [{"line": "Si 2p3/2", "atom": "Si1", "which_is": "Si in C3H7Cl2Si, bonded to C and 2 Cl, and to O of the surface", "atoms_like_it_with_itself": 1, "bond_lengths_ang": {"C": [1.84], "Cl": [2.04, 2.07], "surface O": [1.61]}, "height_over_the_clean_face's_outermost_heavy_atom_ang": 0.5, "binding_energy_eV": {"r²SCAN": 108.47, "HSE06": 108.54, "PBEsol": 108.28}, "shifts": [{"from": "the substrate's own line", "eV": {"r²SCAN": -0.39, "HSE06": -0.37, "PBEsol": -0.31}, "initial-state_part_in_r²SCAN_eV": -0.07, "final-state_part_in_r²SCAN_eV": -0.32}, {"from": "free Si(nPr)Cl3's Si bonded to C and 3 Cl", "eV": {"r²SCAN": -0.43, "HSE06": -0.43, "PBEsol": -0.48}, "initial-state_part_in_r²SCAN_eV": 0.04, "final-state_part_in_r²SCAN_eV": -0.47}], "in_r²SCAN": {"bader_charge_without_and_with_the_hole_e": [2.93, 2.41], "species'_gain_of_bader_electrons_with_the_hole": 0.21, "correction_for_the_hole's_images_already_included_eV": 2.43}}, {"line": "Cl 2p3/2", "atom": "Cl2", "which_is": "Cl in C3H7Cl2Si, bonded to Si", "atoms_like_it_with_itself": 2, "bond_lengths_ang": {"Si": [2.04]}, "height_over_the_clean_face's_outermost_heavy_atom_ang": 2.0, "binding_energy_eV": {"r²SCAN": 205.78, "HSE06": 205.78, "PBEsol": 205.72}, "shifts": [{"from": "free Si(nPr)Cl3's Cl bonded to Si", "eV": {"r²SCAN": -0.37, "HSE06": -0.37, "PBEsol": -0.41}, "initial-state_part_in_r²SCAN_eV": 0.17, "final-state_part_in_r²SCAN_eV": -0.54}], "in_r²SCAN": {"bader_charge_without_and_with_the_hole_e": [-0.75, 0.04], "species'_gain_of_bader_electrons_with_the_hole": 0.08, "range_of_the_like_atoms'_initial-state_shifts_from_this_one_eV": [0.0, 0.25], "correction_for_the_hole's_images_already_included_eV": 2.51}}, {"line": "C 1s", "atom": "C3", "which_is": "C in C3H7Cl2Si, bonded to 2 H, C and Si", "atoms_like_it_with_itself": 1, "bond_lengths_ang": {"H": [1.1, 1.1], "C": [1.54], "Si": [1.84]}, "height_over_the_clean_face's_outermost_heavy_atom_ang": 1.0, "binding_energy_eV": {"r²SCAN": 290.08, "HSE06": 290.14, "PBEsol": 290.13}, "shifts": [{"from": "free Si(nPr)Cl3's C bonded to 2 H, C and Si", "eV": {"r²SCAN": -0.53, "HSE06": -0.53, "PBEsol": -0.57}, "initial-state_part_in_r²SCAN_eV": 0.02, "final-state_part_in_r²SCAN_eV": -0.55}], "in_r²SCAN": {"bader_charge_without_and_with_the_hole_e": [-0.74, -1.41], "species'_gain_of_bader_electrons_with_the_hole": 0.07, "correction_for_the_hole's_images_already_included_eV": 2.47}}, {"line": "C 1s", "atom": "C4", "which_is": "C in C3H7Cl2Si, bonded to 2 H and 2 C", "atoms_like_it_with_itself": 1, "bond_lengths_ang": {"H": [1.09, 1.09], "C": [1.52, 1.54]}, "height_over_the_clean_face's_outermost_heavy_atom_ang": 1.6, "binding_energy_eV": {"r²SCAN": 290.48, "HSE06": 290.51, "PBEsol": 290.48}, "shifts": [{"from": "free Si(nPr)Cl3's C bonded to 2 H and 2 C", "eV": {"r²SCAN": -0.53, "HSE06": -0.53, "PBEsol": -0.57}, "initial-state_part_in_r²SCAN_eV": 0.04, "final-state_part_in_r²SCAN_eV": -0.57}], "in_r²SCAN": {"bader_charge_without_and_with_the_hole_e": [0.12, -1.06], "species'_gain_of_bader_electrons_with_the_hole": 0.05, "correction_for_the_hole's_images_already_included_eV": 2.52}}, {"line": "C 1s", "atom": "C5", "which_is": "C in C3H7Cl2Si, bonded to 3 H and C", "atoms_like_it_with_itself": 1, "bond_lengths_ang": {"H": [1.09, 1.09, 1.09], "C": [1.52]}, "height_over_the_clean_face's_outermost_heavy_atom_ang": 2.1, "binding_energy_eV": {"r²SCAN": 290.08, "HSE06": 290.09, "PBEsol": 290.07}, "shifts": [{"from": "free Si(nPr)Cl3's C bonded to 3 H and C", "eV": {"r²SCAN": -0.7, "HSE06": -0.71, "PBEsol": -0.74}, "initial-state_part_in_r²SCAN_eV": -0.16, "final-state_part_in_r²SCAN_eV": -0.54}], "in_r²SCAN": {"bader_charge_without_and_with_the_hole_e": [0.04, -1.08], "species'_gain_of_bader_electrons_with_the_hole": 0.04, "correction_for_the_hole's_images_already_included_eV": 2.58}}, {"line": "O 1s", "atom": "O6", "which_is": "surface O bonded to Si, and to Si of the species", "atoms_like_it_with_itself": 1, "bond_lengths_ang": {"Si": [1.61], "species Si": [1.61]}, "height_over_the_clean_face's_outermost_heavy_atom_ang": -0.4, "binding_energy_eV": {"r²SCAN": 538.21, "HSE06": 538.17, "PBEsol": 538.18}, "shifts": [{"from": "the substrate's own line", "eV": {"r²SCAN": 0.01, "HSE06": 0.0, "PBEsol": 0.02}, "initial-state_part_in_r²SCAN_eV": 0.04, "final-state_part_in_r²SCAN_eV": -0.03}], "in_r²SCAN": {"bader_charge_without_and_with_the_hole_e": [-1.62, -0.91], "correction_for_the_hole's_images_already_included_eV": 2.34}}], "agreement_of_the_functionals": {"shifts_whose_sign_they_agree_on": 6, "shifts_whose_sign_they_disagree_on": 0, "other_shifts_within_0.1_eV_of_zero_in_one_or_more": 1, "their_mean_span": "0.04 eV, or 10% of the shifts' mean size"}, "clean_face's_top_atoms'_binding_energies_in_r²SCAN_eV": ["O bonded to H and Si, 0.0 Å deep: 537.80", "O bonded to H and Si, 0.4 Å deep: 538.92", "Si bonded to 4 O, 1.7 Å deep: 108.88", "O bonded to 2 Si, 2.8 Å deep: 538.15"], "structure": {"about": "In Å, with z along the outward normal. The atoms with lines are numbered, and the rest of the species and the slab's nearest atoms follow.", "cell_ang": [[12.048, 0.0, 0.0], [-0.184, 12.041, 0.0], [0.0, 0.0, 24.0]], "atoms": ["Si1 0.00 0.00 0.00", "Cl2 -0.94 0.95 1.54", "C3 1.24 -1.24 0.57", "C4 0.61 -2.51 1.15", "C5 1.66 -3.48 1.67", "O6 -1.13 -0.68 -0.92", "H 2.24 -3.03 2.48", "H 2.36 -3.75 0.87", "H 1.20 -4.40 2.05", "H 0.00 -3.00 0.38", "H -0.08 -2.25 1.96", "H 1.88 -1.49 -0.29", "H 1.89 -0.76 1.30", "Cl 0.95 1.47 -1.12", "Si -2.09 -0.80 -2.21", "H -0.56 3.21 -0.74", "O -1.85 -2.31 -2.81", "O -1.68 0.34 -3.26", "O -3.62 -0.54 -1.82", "O 1.94 8.03 -1.78", "O -0.19 6.29 -1.23", "O 2.42 10.15 -3.39", "O 4.23 9.20 -1.72", "Si 3.03 8.80 -2.71", "O -1.28 3.86 -0.79", "O 1.18 15.14 -4.02", "Si 0.83 6.97 -2.29", "O 1.42 12.48 -4.45"]}, "run_times": ["the ground state of a slab in VASP, in PBEsol and then r²SCAN and then HSE06, with its answer to a field (113 atoms): 1,188 s on 16 vCPUs (AMD EPYC).", "a core hole of a slab in VASP, in PBEsol and then r²SCAN and then HSE06, 6 runs (113 atoms): 437 to 679 s each on 16 vCPUs (AMD EPYC, Intel Xeon)."]}